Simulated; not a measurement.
{"formula": "Ni6Pd2Pt", "space_group": "P4_2/mnm", "property": "relaxed structure and formation energy", "method": {"name": "r²SCAN", "program": "dft", "known_error": "On magnetic metals in our tests, it missed measured formation enthalpies by 0.08 eV per atom and volumes by 2% on average. Its competing phases and elements may have used any of our builds. Put on one zero, their energies agreed within 0.13 meV per atom in nine of ten, but about one magnetic run in fifty ended in another state."}, "notes": ["A learned potential took the relaxation's first steps, and DFT finished it. No distortion of lower symmetry was looked for, except any that an order of spins or orbitals brings, so the crystal may be unstable against one.", "The values with spin–orbit coupling rest on a further run, with no atom moved and the spins started along c. All the others leave it out.", "The hull is built from a list of measured and predicted phases of these elements, in the same method. Most of those were relaxed by a learned potential and then loosely by DFT, which in a few left the potential's cell as it was.", "In our tests the cohesive energies of 22 transition metals missed by 0.4 eV per atom on average, and a compound carries its elements' errors in proportion.", "The states at the Fermi level are averaged over about 0.1 eV.", "A label such as Ni1 counts that element's sites, in the structure's order.", "The formation energy is relative to ferromagnetic fcc Ni, fcc Pd (ferromagnetic in r²SCAN, unlike the real metal; the moments lower that metal by about 10 meV per Pd atom) and fcc Pt.", "Our list of phases has no other structure of this formula, so none was compared.", "r²SCAN can give a metal moments that are too large, or that the real one lacks, and can choose the wrong order."], "structure": {"cell": {"a": 7.679, "c": 3.734}, "sites": [["Ni", "4f", 0.3347, 0.3347, 0], ["Ni", "8i", 0.0089, 0.3422, 0], ["Pd", "4g", 0.3218, 0.6782, 0], ["Pt", "2a", 0, 0, 0]], "relaxed_in": "r²SCAN", "before_relaxation": {"source": "a calculated one from the Alexandria database", "space_group": "P4_2/mnm", "cell": {"a": 7.76, "c": 3.751}, "sites": [["Ni", "4f", 0.3358, 0.3358, 0], ["Ni", "8i", 0.0078, 0.3423, 0], ["Pd", "4g", 0.3232, 0.6768, 0], ["Pt", "2a", 0, 0, 0]]}}, "values": {"formation_energy_eV_per_atom": -0.001, "energy_above_hull_meV_per_atom": 45, "cohesive_energy_eV_per_atom": 4.65, "band_gap_eV": 0.0, "states_at_fermi_level_per_eV_per_atom": 0.86, "unenhanced_sommerfeld_coefficient_mJ_per_K2_per_mol_of_atoms": 2.04, "density_g_per_cm3": 11.46, "volume_Å3_per_atom": 12.23, "magnetic_order": "ferromagnetic", "kind_of_order_is_decided_in_this_method": true, "net_moment_μB_per_formula_unit": 5.84, "formation_energy_with_spin_orbit_eV_per_atom": 0.001, "band_gap_with_spin_orbit_eV": 0.0, "states_at_fermi_level_with_spin_orbit_per_eV_per_atom": 0.88, "dimensions_of_bonding": 3, "is_polar": false, "nearest_neighbours_Å": {"Ni–Ni": 2.43, "Ni–Pd": 2.53, "Ni–Pt": 2.59}, "neighbours": {"Ni1": "6 Ni (2 at 2.50 and 4 at 2.67 Å), 4 Pd (2 at 2.53 and 2 at 2.64 Å) and 2 Pt at 2.59 Å [cuboctahedron]", "Ni2": "8 Ni at 2.43 to 2.67 Å, 3 Pd (1 at 2.54 and 2 at 2.60 Å) and 1 Pt at 2.63 Å [cuboctahedron]", "Pd": "10 Ni at 2.53 to 2.64 Å and 2 Pt at 2.69 Å [cuboctahedron]", "Pt": "8 Ni (4 at 2.59 and 4 at 2.63 Å) and 4 Pd at 2.69 Å [cuboctahedron]"}, "shortest_distances_of_other_pairs_Å": {"Pd–Pd": 3.73, "Pt–Pt": 3.73}, "lowest_mixture_of_other_formulas": [{"formula": "Ni3Pt", "space_group": "Pm-3m", "share_of_atoms": 0.444, "formation_energy_eV_per_atom": -0.09, "structure_is_from": "the Materials Project"}, {"formula": "NiPd3", "space_group": "P4/mmm", "share_of_atoms": 0.296, "formation_energy_eV_per_atom": -0.023, "structure_is_by_analogy": true}, {"formula": "Ni", "share_of_atoms": 0.259}], "energy_above_that_mixture_meV_per_atom": 45}, "run_times": {"relaxation_and_ground_state": ["The learned potential PET-OMat, first guess at the structure, which DFT may not use (18 atoms): 10 s on 4 vCPUs (AMD EPYC).", "r²SCAN single point, 6 runs (18 atoms): from 16 s (160 k-points, light settings) to 49 s (160 k-points, spin-polarised, light settings) on 4 vCPUs (Intel Xeon), summing to 3.3 min.", "r²SCAN single point, 15 runs (spin-polarised): from 19 s (18 atoms, 160 k-points, light settings) to 3.7 min (36 atoms, 96 k-points, light settings) on 16 vCPUs (Intel Xeon), summing to 22 min.", "r²SCAN relaxation, 3 runs (18 atoms, spin-polarised): from 40 s (400 k-points, 4 steps) to 60 s (180 k-points, 5 steps) on 16 vCPUs, summing to 2.6 min.", "r²SCAN single point (18 atoms, 160 k-points, spin-polarised, light settings): 8.4 min on 16 vCPUs (Intel Xeon).", "r²SCAN single point with band energies (18 atoms, 400 k-points, bands at 106 k-points, spin-polarised): 83 s on 16 vCPUs (Intel Xeon).", "r²SCAN single point with density of states (18 atoms, 108 k-points, 864-point k-mesh for the density of states, spin-polarised): 43 s on 16 vCPUs (Intel Xeon).", "r²SCAN+SOC single point with density of states (18 atoms, 108 k-points, 864-point k-mesh for the density of states): 3.7 min on 16 vCPUs (Intel Xeon).", "Together these used 11 vCPU-hours."]}}